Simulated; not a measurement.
{"material": "amorphous SiO₂/largely crystalline HfO₂ with an oxide layer of 50% Ge and 50% Pm", "family": "dipole layers between amorphous silica and largely crystalline hafnia", "design": {"dopant": "Pm", "codopant": "Ge", "share": 50}, "added_cations_1e14_per_cm2": {"Ge": 3.63, "Pm": 3.63}, "method": "Learned potentials made this structure. NEP89 quenched the two films, and PET-MAD relaxed them, and then, with every mass set to 25 u, melted the middle of the stack at 5000 K, held it at 3200 K for 4.5 ps, cooled it to 1400 K in 9 ps and then to 100 K, and relaxed it. r²SCAN in our DFT code at 500 eV (PAW, Γ point, dipole correction) then relaxed it for up to 12 steps, towards 0.12 eV/Å. Atoms tagged 0 stayed where the potentials put them, and those tagged 2 moved as one body. The undoped stacks' and crystalline oxides' values were calculated beforehand in our DFT code, with the same PAW files. A threshold shift is the vacuum step of a blank, which is the same stack with a layer of HfO₂, less this stack's. The learned potential is poor for open 4f shells, so it melted La in place of Pm, and only the DFT relaxation tells the two apart. There Pm is trivalent, with its 4f electrons held in the core, so their levels are left out of the gap.", "check_against_measurements": "This method missed its check: for six elements, differences between mean shifts were 0.32 V off, where 0.25 was allowed and predicting no change gives 0.44. That supports a large change's direction, and not its size. The other quantities are unchecked. No measured shift was compared for Ge. No measured shift was compared for Pm.", "limits": "There is no silicon channel, gate metal or fixed charge, and the layer was put at the interface by hand. The potentials have no explicit long-range electrostatics. PET-MAD's energies favour large dipoles more than r²SCAN's do, so it probably exaggerates differences between layers. The slab's free faces can set its gap. The melt's height is fixed by an assumed volume for each oxide, which the added thickness mostly repeats.", "note": "This is one small glass. Its step scatters from glass to glass by 0.6 to 1.2 V, depending on the layer, so only the mean of many is a prediction. A state's shares are as our DFT code divides it among the atoms, and another division would give other shares.", "caution": "Some of these results are doubtful; see the notes after them.", "zero_of_the_shifts": "The blank only adds HfO₂ to HfO₂, which should shift nothing, yet its vacuum step lies 0.26 ± 0.05 V from that of the stack with no layer, for an unknown cause. So the zero of these shifts is unsure by about that much, and those from the blank were mostly more negative than the measured ones. This layer's mean shift is negative from the blank and positive from the stack with no layer, so the calculation doesn't show which way it moves a threshold.", "threshold_shift_of_all_cells_V": {"mean": -0.233, "standard_error": 0.072, "cells": 126, "mean_from_the_stack_with_no_layer": 0.036}, "r2SCAN": {"vacuum_step_hafnia_less_silica_eV": -2.186, "slab_gap_eV": 3.296, "highest_filled_state_shares": {"O": 0.95, "Si": 0.04, "Hf": 0.0, "Ge": 0.0, "Pm": 0.01}, "lowest_empty_state_shares": {"O": 0.39, "Si": 0.0, "Hf": 0.61, "Ge": 0.0, "Pm": 0.0}, "threshold_shift_V": 1.218, "largest_force_left_eV_per_angstrom": 0.938, "dopants": {"Ge": {"effective_coordination_number": 4.23, "oxygen_bond_angstrom": 1.789, "share_of_its_oxygens_on_Si": 0.18, "share_of_its_oxygens_on_Hf": 0.59}, "Pm": {"effective_coordination_number": 4.49, "oxygen_bond_angstrom": 2.315, "share_of_its_oxygens_on_Si": 0.53, "share_of_its_oxygens_on_Hf": 0.35}}, "Si_O_Si_bridges": 42, "oxygens_on_one_Si": 12, "O_O_bonds": 0}, "structure_from_the_learned_potentials": {"cell_angstrom": [10.5, 10.5, 29.0], "elements": "O O O Si O O Si O O Si Si Si O O Si Si O Si O Si O Si Si Si O O Si O Si O O O Si Si O O Si O O Si O O Si O O O O O O O O O O Si O Si Si O O Si O O O O O O O O Si O O O O Hf Hf O O O O O O O O Hf Hf O O Hf O O O Hf O O O O Hf Hf O O O O Hf O Hf O O O Hf O Hf Hf O O O O O Hf Hf Hf O O O Hf Hf O O Hf O Hf O O O Hf O Hf O O O O Hf O Hf O Ge O Ge O O O O Ge O O O O Pm O O Ge Pm Pm O O O Pm", "tags": "0110111100111100010000100000110111010111101111010000110011100111100010102121122122212112121111111122221112222122121112211221221112222211211222111111111111111111111111", "positions_angstrom": [[9.99, 1.163, 5.209], [3.261, 5.549, 15.729], [4.531, 8.102, 13.537], [6.334, 0.602, 6.999], [10.302, 8.329, 9.156], [9.206, 6.959, 11.327], [9.909, 4.247, 10.304], [0.374, 9.088, 11.582], [8.33, 4.993, 7.702], [7.31, 4.896, 8.966], [0.487, 1.67, 9.036], [4.568, 8.701, 9.749], [10.269, 0.366, 9.606], [4.476, 1.662, 10.145], [10.016, 8.405, 7.59], [2.273, 7.023, 6.819], [2.165, 5.665, 5.921], [7.685, 6.561, 11.378], [5.89, 4.426, 8.285], [10.462, 2.546, 5.998], [2.137, 4.033, 7.991], [7.879, 7.685, 5.776], [5.659, 1.974, 11.223], [8.198, 4.75, 6.085], [9.816, 9.944, 7.089], [5.176, 10.099, 6.447], [4.969, 8.501, 6.669], [7.59, 0.715, 5.981], [6.096, 4.599, 12.729], [7.037, 6.201, 9.88], [8.616, 7.689, 7.214], [6.226, 3.993, 14.23], [10.475, 3.625, 16.05], [9.972, 9.428, 10.324], [2.608, 6.528, 8.344], [8.33, 4.02, 9.934], [9.007, 10.452, 5.764], [5.222, 1.293, 12.629], [2.288, 5.323, 10.649], [7.085, 10.358, 9.974], [2.812, 0.551, 11.846], [3.49, 7.952, 6.225], [5.076, 7.3, 12.269], [8.35, 9.533, 10.488], [0.118, 2.767, 10.172], [8.889, 3.086, 15.944], [8.546, 9.016, 5.012], [10.292, 4.5, 11.858], [6.987, 0.029, 8.364], [0.841, 7.789, 6.868], [8.214, 6.169, 5.242], [1.482, 3.083, 5.638], [4.228, 7.598, 10.886], [3.69, 1.182, 13.146], [6.249, 7.796, 5.931], [5.566, 3.624, 6.887], [1.877, 5.247, 9.12], [7.568, 8.981, 16.438], [2.073, 1.431, 9.274], [2.477, 4.132, 6.406], [10.492, 2.224, 7.581], [7.516, 5.271, 12.378], [5.748, 9.586, 10.404], [3.315, 9.725, 9.594], [6.642, 7.638, 12.005], [5.664, 2.043, 7.199], [4.088, 3.887, 6.258], [4.992, 8.235, 8.258], [3.16, 0.705, 10.222], [6.736, 4.058, 5.838], [0.196, 5.25, 9.254], [9.41, 3.754, 5.655], [3.431, 0.407, 21.974], [8.593, 0.309, 19.911], [2.018, 5.663, 22.459], [4.795, 5.531, 19.803], [2.276, 9.128, 20.276], [8.639, 2.165, 23.938], [8.641, 9.161, 23.94], [2.275, 5.67, 20.283], [0.903, 0.414, 22.174], [6.154, 3.915, 22.174], [0.581, 9.164, 23.985], [6.331, 5.728, 18.463], [9.935, 0.413, 23.566], [3.679, 2.403, 16.375], [0.05, 5.031, 16.87], [2.019, 9.163, 22.459], [4.617, 2.152, 19.669], [8.64, 5.665, 23.941], [2.149, 7.456, 18.302], [8.762, 3.974, 19.858], [7.927, 2.178, 20.368], [10.095, 7.354, 18.106], [7.474, 5.676, 20.306], [4.983, 7.368, 18.026], [3.641, 7.438, 19.71], [6.997, 3.824, 16.018], [8.682, 7.408, 21.981], [3.389, 9.161, 23.932], [8.683, 0.409, 21.982], [0.58, 2.164, 23.987], [8.699, 7.351, 16.473], [7.45, 9.107, 20.323], [0.922, 5.632, 18.594], [6.155, 0.416, 22.173], [3.43, 3.911, 21.976], [0.902, 3.913, 22.171], [4.682, 7.413, 23.56], [10.008, 5.727, 20.03], [7.271, 9.165, 22.466], [2.017, 2.165, 22.458], [7.525, 7.416, 18.405], [5.828, 2.164, 23.987], [2.638, 4.22, 18.13], [7.633, 4.114, 18.235], [10.0, 9.14, 19.963], [4.682, 0.413, 23.559], [9.935, 3.913, 23.565], [0.913, 9.182, 18.539], [0.125, 3.518, 19.153], [0.904, 7.413, 22.173], [6.156, 7.415, 22.175], [3.632, 3.862, 19.904], [4.682, 3.913, 23.56], [5.829, 5.663, 23.988], [6.424, 1.768, 15.935], [6.26, 9.162, 18.169], [7.403, 5.856, 16.289], [7.269, 2.165, 22.465], [3.388, 2.162, 23.929], [3.389, 5.665, 23.93], [0.582, 5.662, 23.985], [9.935, 7.413, 23.565], [10.132, 0.823, 18.696], [8.874, 7.424, 19.913], [3.432, 7.409, 21.974], [2.092, 2.206, 20.206], [7.424, 0.303, 18.317], [8.68, 3.912, 21.982], [7.27, 5.664, 22.467], [5.829, 9.166, 23.987], [3.573, 0.461, 19.854], [5.319, 4.358, 17.216], [4.792, 1.081, 15.955], [4.925, 5.712, 12.64], [3.646, 4.147, 16.604], [0.507, 3.718, 14.569], [7.034, 1.327, 10.675], [0.728, 2.376, 16.857], [3.934, 0.343, 14.568], [0.271, 9.144, 14.793], [4.752, 9.324, 19.662], [10.141, 0.218, 14.354], [0.256, 9.471, 16.637], [1.741, 8.383, 14.332], [0.835, 6.785, 11.933], [5.817, 3.531, 11.536], [4.844, 10.134, 16.985], [0.988, 2.007, 18.606], [0.708, 2.459, 12.776], [3.659, 7.876, 15.477], [2.129, 0.481, 18.388], [9.624, 7.782, 14.791], [2.842, 2.498, 13.436], [8.821, 0.651, 16.315]]}, "structure_after_r2SCAN": {"cell_angstrom": [10.5, 10.5, 29.0], "elements": "O O O Si O O Si O O Si Si Si O O Si Si O Si O Si O Si Si Si O O Si O Si O O O Si Si O O Si O O Si O O Si O O O O O O O O O O Si O Si Si O O Si O O O O O O O O Si O O O O Hf Hf O O O O O O O O Hf Hf O O Hf O O O Hf O O O O Hf Hf O O O O Hf O Hf O O O Hf O Hf Hf O O O O O Hf Hf Hf O O O Hf Hf O O Hf O Hf O O O Hf O Hf O O O O Hf O Hf O Ge O Ge O O O O Ge O O O O Pm O O Ge Pm Pm O O O Pm", "tags": "0110111100111100010000100000110111010111101111010000110011100111100010102121122122212112121111111122221112222122121112211221221112222211211222111111111111111111111111", "positions_angstrom": [[9.99, 1.163, 5.209], [2.452, 5.513, 14.901], [4.253, 8.029, 13.438], [6.334, 0.602, 6.999], [10.277, 8.424, 9.201], [9.101, 6.957, 11.201], [9.89, 4.282, 10.149], [-0.057, 9.079, 11.854], [8.33, 4.993, 7.702], [7.31, 4.896, 8.966], [0.384, 1.604, 9.008], [4.458, 8.679, 9.692], [10.174, 0.408, 9.837], [4.325, 1.594, 9.903], [10.016, 8.405, 7.59], [2.273, 7.023, 6.819], [2.165, 5.665, 5.921], [7.576, 6.592, 11.314], [5.89, 4.426, 8.285], [10.462, 2.546, 5.998], [2.137, 4.033, 7.991], [7.879, 7.685, 5.776], [5.435, 2.011, 11.017], [8.198, 4.75, 6.085], [9.816, 9.944, 7.089], [5.176, 10.099, 6.447], [4.969, 8.501, 6.669], [7.59, 0.715, 5.981], [5.907, 4.571, 12.373], [6.984, 6.23, 9.807], [8.616, 7.689, 7.214], [5.919, 3.76, 13.753], [9.775, 3.57, 15.55], [9.769, 9.41, 10.411], [2.608, 6.528, 8.344], [8.308, 3.987, 9.898], [9.007, 10.452, 5.764], [4.874, 1.457, 12.438], [2.208, 5.348, 10.626], [6.929, 10.363, 9.966], [2.573, 0.482, 11.562], [3.49, 7.952, 6.225], [4.913, 7.29, 12.194], [8.164, 9.503, 10.487], [0.122, 2.802, 10.071], [8.266, 2.886, 15.709], [8.546, 9.016, 5.012], [10.238, 4.559, 11.686], [6.987, 0.029, 8.364], [0.841, 7.789, 6.868], [8.214, 6.169, 5.242], [1.482, 3.083, 5.638], [4.099, 7.588, 10.801], [3.32, 1.217, 12.855], [6.249, 7.796, 5.931], [5.566, 3.624, 6.887], [1.865, 5.256, 9.084], [6.701, 9.052, 15.726], [1.949, 1.302, 9.015], [2.477, 4.132, 6.406], [10.492, 2.224, 7.581], [7.368, 5.243, 12.221], [5.568, 9.63, 10.386], [3.174, 9.633, 9.413], [6.497, 7.627, 11.978], [5.664, 2.043, 7.199], [4.088, 3.887, 6.258], [4.992, 8.235, 8.258], [3.026, 0.627, 9.981], [6.736, 4.058, 5.838], [0.172, 5.296, 9.128], [9.41, 3.754, 5.655], [2.701, 0.516, 21.235], [7.954, 0.432, 19.167], [1.288, 5.773, 21.72], [4.078, 5.676, 19.093], [1.559, 9.209, 19.513], [7.909, 2.275, 23.199], [7.911, 9.27, 23.2], [1.54, 5.808, 19.573], [0.173, 0.524, 21.434], [5.424, 4.025, 21.435], [-0.149, 9.274, 23.246], [5.604, 5.871, 17.753], [9.205, 0.523, 22.827], [2.983, 2.502, 15.9], [-0.68, 5.054, 16.221], [1.289, 9.273, 21.72], [3.933, 2.276, 19.006], [7.91, 5.775, 23.202], [1.452, 7.568, 17.486], [8.073, 4.076, 19.17], [7.225, 2.273, 19.638], [9.361, 7.418, 17.352], [6.764, 5.814, 19.599], [4.252, 7.529, 17.253], [2.875, 7.555, 19.01], [6.428, 3.775, 15.605], [7.952, 7.518, 21.242], [2.659, 9.271, 23.193], [7.953, 0.519, 21.244], [-0.149, 2.274, 23.248], [7.945, 7.491, 15.703], [6.741, 9.238, 19.588], [0.204, 5.763, 17.854], [5.425, 0.526, 21.434], [2.7, 4.02, 21.236], [0.172, 4.023, 21.432], [3.952, 7.523, 22.821], [9.309, 5.827, 19.322], [6.541, 9.274, 21.727], [1.287, 2.274, 21.719], [6.822, 7.525, 17.698], [5.099, 2.274, 23.248], [1.964, 4.448, 17.433], [6.837, 4.214, 17.648], [9.291, 9.218, 19.203], [3.952, 0.522, 22.82], [9.205, 4.023, 22.826], [0.149, 9.317, 17.705], [-0.61, 3.562, 18.484], [0.174, 7.523, 21.434], [5.426, 7.525, 21.436], [2.958, 3.976, 19.173], [3.952, 4.023, 22.821], [5.099, 5.773, 23.249], [5.77, 1.783, 15.547], [5.615, 9.256, 17.648], [6.772, 5.887, 15.663], [6.539, 2.274, 21.726], [2.658, 2.272, 23.19], [2.66, 5.775, 23.191], [-0.148, 5.772, 23.246], [9.205, 7.522, 22.826], [9.522, 0.887, 18.006], [8.191, 7.506, 19.176], [2.702, 7.519, 21.235], [1.427, 2.296, 19.447], [6.874, 0.321, 17.554], [7.95, 4.022, 21.244], [6.54, 5.774, 21.728], [5.099, 9.276, 23.248], [2.969, 0.503, 18.992], [4.592, 4.514, 16.503], [4.132, 1.212, 15.623], [4.758, 5.688, 12.422], [2.928, 4.234, 15.914], [-0.399, 3.598, 14.027], [6.867, 1.323, 10.678], [0.321, 2.519, 16.247], [3.47, 0.322, 14.244], [-0.384, 9.201, 13.739], [4.093, 9.279, 19.148], [9.601, 0.405, 13.618], [-0.652, 9.563, 15.858], [1.122, 8.242, 13.994], [0.693, 6.596, 11.849], [5.628, 3.593, 11.108], [4.076, 10.563, 16.968], [0.341, 2.081, 17.947], [0.299, 2.331, 12.475], [2.96, 7.713, 15.125], [1.454, 0.515, 17.636], [8.827, 8.002, 14.018], [2.405, 2.491, 13.115], [8.04, 0.51, 15.457]]}, "notes_on_the_results": {"known_limit": "Where our DFT code holds a lanthanide's 4f shell in the core, it uses pslibrary's PAW files with an added f projector. That projector was set by agreement with VASP, so a repeat in VASP isn't wholly independent. "}, "run_times": ["melt and quench of 2 cells with the learned potential PET-MAD, 64 runs (166 atoms): 2,229 to 7,440 s each on 4 vCPUs (AMD EPYC, Intel Xeon).", "r²SCAN relaxation in our DFT code, 127 runs (166 atoms): 146 to 2,264 s each on 16 vCPUs (AMD EPYC, Intel Xeon).", "HSE06 single point in our DFT code, 4 runs (166 atoms): 524 to 1,050 s each on 16 vCPUs (AMD EPYC, Intel Xeon)."]}